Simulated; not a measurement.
{"formula": "SiC", "crystal": "4H-SiC", "space_group": "P6_3mc", "property": "how much a point defect lowers the lattice thermal conductivity", "of": {"defect": "P on C's site", "site": "2a (0, 0, 0.1874)", "charge": 1, "unpaired_electrons": 0, "guest's_distance_from_that_site_in_r²SCAN_Å": 0.03, "masses_amu": {"P": 31.0, "C": 12.0}, "1e20_per_cm3_as_percent_of_the_atoms": 0.1}, "series": ["Defects on C's site in 4H-SiC, at a charge of +1, as scatterers of heat", "P on C's site in 4H-SiC, at each charge, as a scatterer of heat", "P on C's site in different crystals, at a charge of +1, as a scatterer of heat"], "method": {"programs": "VASP 6.6.1 for the forces, phono3py 4.13 for three-phonon scattering and the Boltzmann equation, FourPhonon 1.3 for four-phonon scattering, and our own scripts for the sum over the three lowest branches, isotope scattering (by Tamura's formula), relaxations, force constants and T-matrix", "steps": ["The defect's spin and starting structure were taken from a separate search of ours in VASP, among several structures. By that search's energies in r²SCAN, set against HSE06's band edges, this is its stable charge for Fermi levels from 0 to 3.09 eV above the valence-band top, in a gap of 3.14 eV.", "It was relaxed in r²SCAN in supercells of 72 and 256 sites, and from r²SCAN's structure in HSE06 and in PBEsol in 72, each at that method's own lattice constants, in a uniform background charge. Since one k-point can distort a defect in the small supercell, r²SCAN relaxed it there with 3 symmetric ones, and the force that one alone then leaves was taken out of the other two methods' relaxations. Its distances and stretching constants are given for the large supercell in r²SCAN, and for the small one in the other two.", "In each of those, force constants were calculated for the guest and its first neighbours, and for any far-moved or spin-bearing atoms and their neighbours, by moves of ±0.02 Å, with symmetry used for equivalent atoms. In r²SCAN's small supercell that was done for the nearest 18 atoms, out to about the second neighbours, and every method takes the outer ones' part from there. HSE06 and PBEsol take the change from the small supercell to the large one from r²SCAN. Further out, to about 8 Å, the change in the force constants comes from the defect's strain and the pure crystal's third-order constants.", "Each phonon's rate of scattering is the T-matrix's, which holds to all orders for one defect in an endless crystal (after Mingo and others, 2010). It's averaged over the defect's orientations, multiplied by the concentration, and added to the phonon's other rates. A rate that is given for a frequency is a weighted mean over the phonons within about 12% of it, each scaled to it as the fourth power (or within about 20% and as the square, for the pure crystal's). So near a sharp resonance it can be far from the rate at that very frequency. Mass and bonds interfere, so their separate parts don't add up to the whole. A resonance here is a frequency at which one scattering channel's phase shift rises through an odd multiple of π/2, where that channel scatters as strongly as it can. It may be sharp or very broad, and is counted only if the shift goes on by at least 0.1π before it falls back. The shifts are found with the crystal's spectrum smoothed over about 0.2% of its highest frequency, so a resonance that needs a sharper feature of that spectrum, such as a flat band's edge, isn't counted. In 200 tests on coarser grids of frequencies and wavevectors, 96% gave the same result within 3%. In the others the lowest resonance moved by up to 60%, or was found on only one grid.", "The pure crystal was relaxed in each method, at 0 K and with no thermal expansion. HSE06's was relaxed in r²SCAN with the hybrid's change in the forces and stress added, as found in a supercell of 72 atoms.", "Its harmonic force constants come from moving each atom by ±0.02 Å, in r²SCAN in a supercell of 256 atoms. HSE06's and PBEsol's are those, plus the method's own difference from r²SCAN in 72 atoms. Each supercell has one k-point, away from Γ, and a cutoff of 420 eV. The dipoles' long-range part has VASP's Born charges in PBEsol, and the electronic permittivity in r²SCAN from our DFT code. It's multiplied by 1.02 in HSE06 and 0.92 in PBEsol, as fitted to their distant force constants.", "Its third- and fourth-order constants were fitted to the forces in small, randomly shaken supercells, in r²SCAN and in PBEsol. HSE06 has no fit of its own. It takes r²SCAN's, with the third order multiplied by 1.03, the ratio of the two methods' cubic forces in one shaken supercell.", "The conductivity is the lattice's alone, with three-phonon, four-phonon and natural isotope scattering, and is a mean over directions unless one is named. Relaxation times were summed over a mesh of 3,703 wavevectors, except in the three lowest branches, which our own script summed over 6,000 distinct ones that crowd towards Γ. There the three- and four-phonon rates are interpolated, with the three-phonon ones near Γ calculated on meshes two and four times as fine. For longer waves than were calculated, both are taken to fall as the square of the frequency. What the full solution of the Boltzmann equation adds to the relaxation times' result was taken from a mesh of 1,125 wavevectors, and the tunnelling between branches was added."], "known_error": "This method missed our pass mark against measurements at 300 K. For 11 impurities that give few free carriers, r²SCAN's added thermal resistivity is typically off by a factor of 1.6, either way, where the mark was 1.5. The worst three are off by 2.5 to 3, and the conductivity itself typically by 22%. Of 21 pairs of their samples that differ clearly, 15 are in the right order. A twelfth impurity gave no result. It's much worse for dopants that give free carriers. For five in Si, 3C-SiC and GaN, the measured added resistivity is typically four times r²SCAN's, and can be far more, probably because the carriers' own scattering is left out. So these values aren't those of a crystal with that many free carriers. The change in the force constants is cut off beyond the nearest atoms, in every method alike. Against r²SCAN's own forces for a frozen sound wave, on ten dopants, that put the bonds' part of the scattering off by about 10% in the middle of the acoustic band, and by a typical factor of 1.5 (2.7 at worst) at the lowest frequencies tested, either way. Against published calculations of 12 defects, r²SCAN's added resistivity is within 40% for nine. For three shallow dopants it's about two to four times smaller than theirs, which we haven't explained."}, "results": {"r²SCAN": {"mean_conductivity_at_300_K_without_free_carriers_W_per_m_K": {"pure": 412, "1e17 per cm³": 412, "1e18 per cm³": 408, "1e19 per cm³": 377, "1e20 per cm³": 276, "1e21 per cm³": 146}, "defects_per_cm3_that_lower_it_by": {"a tenth": 1.3e+19, "half": 3.3e+20}, "with_1e20_defects_per_cm3": {"fall_at_300_K_percent": 33, "added_thermal_resistivity_at_300_K_m_K_per_kW": 1.2, "conductivity_at_300_K_with_part_of_the_scattering_W_per_m_K": {"the change of mass alone": 333, "the change of the bonds alone": 326}, "other_conductivities_W_per_m_K": {"across c, at 300 K": {"pure": 438, "with_defects": 284}, "along c, at 300 K": {"pure": 360, "with_defects": 258}, "at 200 K": {"pure": 898, "with_defects": 536}, "at 400 K": {"pure": 260, "with_defects": 187}, "at 600 K": {"pure": 150, "with_defects": 117}, "with boundaries that limit free paths to 20 nm, at 300 K": {"pure": 32.1, "with_defects": 26.7}, "with boundaries that limit free paths to 100 nm, at 300 K": {"pure": 93.8, "with_defects": 62.8}, "with boundaries that limit free paths to 1000 nm, at 300 K": {"pure": 233, "with_defects": 138}}, "below_which_half_of_the_heat_is_carried_by_relaxation_times_at_300_K": {"frequency_THz": {"pure": 5.1}, "free_path_nm": {"pure": 700}}, "mean_scattering_rates_of_phonons_at_300_K_per_ns": {"2 THz": {"by_the_defects": 0.057, "by_their_mass_alone": 0.033, "by_their_bonds_alone": 0.022, "in_the_pure_crystal": 1.9}, "3 THz": {"by_the_defects": 0.33, "by_their_mass_alone": 0.18, "by_their_bonds_alone": 0.13, "in_the_pure_crystal": 6.6}, "4 THz": {"by_the_defects": 1.3, "by_their_mass_alone": 0.65, "by_their_bonds_alone": 0.47, "in_the_pure_crystal": 6.6}, "6 THz": {"by_the_defects": 20, "by_their_mass_alone": 5.0, "by_their_bonds_alone": 3.6, "in_the_pure_crystal": 22}, "8 THz": {"by_the_defects": 140, "by_their_mass_alone": 26, "by_their_bonds_alone": 52, "in_the_pure_crystal": 30}, "12 THz": {"by_the_defects": 68, "by_their_mass_alone": 17, "by_their_bonds_alone": 56, "in_the_pure_crystal": 100}}}, "lowest_resonance": {"frequency_THz": 7.7}, "the_guest's_neighbours": [{"to": "4 Si", "distance_Å": 2.14, "stretching_constant_eV_per_Å2": 14.3}], "C's_neighbours_in_the_pure_crystal": [{"to": "4 Si", "distance_Å": 1.89, "stretching_constant_eV_per_Å2": 10.1}], "principal_stiffnesses_against_moving_that_atom_alone_eV_per_Å2": {"P": [26.4, 26.4, 27.1], "C in the pure crystal": [25.3, 25.3, 25.5]}}, "HSE06": {"mean_conductivity_at_300_K_without_free_carriers_W_per_m_K": {"pure": 454, "1e17 per cm³": 453, "1e18 per cm³": 449, "1e19 per cm³": 413, "1e20 per cm³": 293, "1e21 per cm³": 150}, "defects_per_cm3_that_lower_it_by": {"a tenth": 1.1e+19, "half": 2.7e+20}, "with_1e20_defects_per_cm3": {"fall_at_300_K_percent": 35, "added_thermal_resistivity_at_300_K_m_K_per_kW": 1.2, "conductivity_at_300_K_with_part_of_the_scattering_W_per_m_K": {"the change of mass alone": 363, "the change of the bonds alone": 351}, "other_conductivities_W_per_m_K": {"across c, at 300 K": {"pure": 482, "with_defects": 302}, "along c, at 300 K": {"pure": 396, "with_defects": 275}, "at 200 K": {"pure": 973, "with_defects": 554}, "at 400 K": {"pure": 287, "with_defects": 201}, "at 600 K": {"pure": 165, "with_defects": 127}, "with boundaries that limit free paths to 20 nm, at 300 K": {"pure": 33.0, "with_defects": 27.3}, "with boundaries that limit free paths to 100 nm, at 300 K": {"pure": 98.2, "with_defects": 64.5}, "with boundaries that limit free paths to 1000 nm, at 300 K": {"pure": 251, "with_defects": 143}}, "below_which_half_of_the_heat_is_carried_by_relaxation_times_at_300_K": {"frequency_THz": {"pure": 5.1}, "free_path_nm": {"pure": 820}}, "mean_scattering_rates_of_phonons_at_300_K_per_ns": {"2 THz": {"by_the_defects": 0.06, "by_their_mass_alone": 0.034, "by_their_bonds_alone": 0.025, "in_the_pure_crystal": 1.8}, "3 THz": {"by_the_defects": 0.35, "by_their_mass_alone": 0.18, "by_their_bonds_alone": 0.14, "in_the_pure_crystal": 6.0}, "4 THz": {"by_the_defects": 1.4, "by_their_mass_alone": 0.65, "by_their_bonds_alone": 0.53, "in_the_pure_crystal": 5.9}, "6 THz": {"by_the_defects": 25, "by_their_mass_alone": 5.1, "by_their_bonds_alone": 4.1, "in_the_pure_crystal": 20}, "8 THz": {"by_the_defects": 140, "by_their_mass_alone": 26, "by_their_bonds_alone": 63, "in_the_pure_crystal": 30}, "12 THz": {"by_the_defects": 70, "by_their_mass_alone": 17, "by_their_bonds_alone": 57, "in_the_pure_crystal": 91}}}, "lowest_resonance": {"frequency_THz": 7.5}, "the_guest's_neighbours": [{"to": "3 Si", "distance_Å": 2.13, "stretching_constant_eV_per_Å2": 15.6}, {"to": "1 Si", "distance_Å": 2.14, "stretching_constant_eV_per_Å2": 14.4}], "C's_neighbours_in_the_pure_crystal": [{"to": "4 Si", "distance_Å": 1.88, "stretching_constant_eV_per_Å2": 10.6}], "principal_stiffnesses_against_moving_that_atom_alone_eV_per_Å2": {"P": [26.7, 26.7, 27.4], "C in the pure crystal": [26.1, 26.1, 26.2]}}, "PBEsol": {"mean_conductivity_at_300_K_without_free_carriers_W_per_m_K": {"pure": 415, "1e17 per cm³": 414, "1e18 per cm³": 410, "1e19 per cm³": 378, "1e20 per cm³": 266, "1e21 per cm³": 134}, "defects_per_cm3_that_lower_it_by": {"a tenth": 1.2e+19, "half": 2.6e+20}, "with_1e20_defects_per_cm3": {"fall_at_300_K_percent": 36, "added_thermal_resistivity_at_300_K_m_K_per_kW": 1.3, "conductivity_at_300_K_with_part_of_the_scattering_W_per_m_K": {"the change of mass alone": 334, "the change of the bonds alone": 320}, "other_conductivities_W_per_m_K": {"across c, at 300 K": {"pure": 440, "with_defects": 274}, "along c, at 300 K": {"pure": 363, "with_defects": 251}, "at 200 K": {"pure": 888, "with_defects": 497}, "at 400 K": {"pure": 262, "with_defects": 183}, "at 600 K": {"pure": 151, "with_defects": 117}, "with boundaries that limit free paths to 20 nm, at 300 K": {"pure": 31.6, "with_defects": 26.1}, "with boundaries that limit free paths to 100 nm, at 300 K": {"pure": 92.0, "with_defects": 60.4}, "with boundaries that limit free paths to 1000 nm, at 300 K": {"pure": 230, "with_defects": 132}}, "below_which_half_of_the_heat_is_carried_by_relaxation_times_at_300_K": {"frequency_THz": {"pure": 4.9}, "free_path_nm": {"pure": 850}}, "mean_scattering_rates_of_phonons_at_300_K_per_ns": {"2 THz": {"by_the_defects": 0.072, "by_their_mass_alone": 0.039, "by_their_bonds_alone": 0.031, "in_the_pure_crystal": 2.2}, "3 THz": {"by_the_defects": 0.43, "by_their_mass_alone": 0.21, "by_their_bonds_alone": 0.18, "in_the_pure_crystal": 6.0}, "4 THz": {"by_the_defects": 1.9, "by_their_mass_alone": 0.78, "by_their_bonds_alone": 0.66, "in_the_pure_crystal": 5.8}, "6 THz": {"by_the_defects": 53, "by_their_mass_alone": 6.4, "by_their_bonds_alone": 6.3, "in_the_pure_crystal": 23}, "8 THz": {"by_the_defects": 110, "by_their_mass_alone": 29, "by_their_bonds_alone": 88, "in_the_pure_crystal": 35}, "12 THz": {"by_the_defects": 61, "by_their_mass_alone": 15, "by_their_bonds_alone": 50, "in_the_pure_crystal": 100}}}, "lowest_resonance": {"frequency_THz": 6.9}, "the_guest's_neighbours": [{"to": "3 Si", "distance_Å": 2.14, "stretching_constant_eV_per_Å2": 14.7}, {"to": "1 Si", "distance_Å": 2.15, "stretching_constant_eV_per_Å2": 13.5}], "C's_neighbours_in_the_pure_crystal": [{"to": "4 Si", "distance_Å": 1.89, "stretching_constant_eV_per_Å2": 10.2}], "principal_stiffnesses_against_moving_that_atom_alone_eV_per_Å2": {"P": [24.5, 24.5, 25.1], "C in the pure crystal": [24.3, 24.3, 24.3]}}}, "agreement": "At 300 K, 1e20 of these defects per cm³ lower the mean conductivity by 33% in r²SCAN, 35% in HSE06 and 36% in PBEsol. So the methods agree closely on the added resistivity, whose largest value is 1.12 times the smallest. Beside that of the C that it replaces, the guest's mean stiffness is 5% higher in r²SCAN, 3% higher in HSE06 and 2% higher in PBEsol. In every method the changes of mass and of the bonds scatter about equally. The lowest resonance is at 7.7 THz in r²SCAN, 7.5 THz in HSE06 and 6.9 THz in PBEsol.", "structure": {"host": {"cell_in_Å": {"r²SCAN": {"a": 3.076, "c": 10.071}, "HSE06": {"a": 3.069, "c": 10.048}, "PBEsol": {"a": 3.079, "c": 10.08}}, "sites_in_r²SCAN": [["Si", "2a", 0.0, 0.0, 0.0], ["Si", "2b", 0.3333, 0.6667, 0.25], ["C", "2a", 0.0, 0.0, 0.1874], ["C", "2b", 0.3333, 0.6667, 0.4381]], "starting_structure": "a calculated one from the Alexandria database"}, "the_guest's_place_in_r²SCAN_as_fractions_of_the_cell": [0.0, 0.0, 0.185], "nearby_atoms_in_r²SCAN_in_Å_from_the_guest_with_x_along_a_and_y_in_the_plane_of_a_and_b": [["P", 0.0, 0.0, 0.0], ["Si", 0.0, 2.01, 0.74], ["Si", 1.74, -1.01, 0.74], ["Si", -1.74, -1.0, 0.74], ["Si", 0.0, 0.0, -2.15], ["C", 1.56, 0.9, -2.53], ["C", -1.57, 0.9, -2.53], ["C", -1.56, 2.7, 0.03], ["C", 1.56, -2.71, 0.03], ["C", 3.12, 0.0, 0.03], ["C", 1.56, 2.7, 0.03], ["C", -3.12, 0.0, 0.03], ["C", -1.56, -2.71, 0.03], ["C", 0.0, -1.81, -2.53], ["C", 0.0, 1.81, 2.59], ["C", 1.56, -0.9, 2.59], ["C", -1.56, -0.9, 2.59], ["Si", 0.0, 0.0, 3.18]]}, "notes": {"on all the methods": ["These values are for this defect alone, spread at random, with no clusters or precipitates. The higher concentrations may be far more than the crystal can dissolve.", "A charged defect comes with free carriers or with other defects that balance its charge, and their own scattering is left out, as is any heat that carriers conduct. For a shallow dopant, the free carriers can scatter more than the dopant does.", "The charge's pull on the ions is included only within the supercell. In 16 tests in r²SCAN, carrying it on to 11 Å by Coulomb's law typically raised the added resistivity by about 10% (from −4 to +21%), so it's probably a little low here, unless other charges screen that pull. The rates at the lowest frequencies typically rose by half, and at most nearly threefold, while some others fell. In 56 more tests it moved the lowest resonance by over 10% in about a tenth, and at most by a factor of two.", "Spin–orbit coupling is left out.", "In r²SCAN, the added resistivity at 1e20 per cm³ changes by 1.8% without the finest mesh of wavevectors, by relaxation times, and by 2.1% if the second neighbours' own force constants come from the strain alone.", "The pure crystal's own force constants and scattering rates were calculated once beforehand, in 392 core-hours, which the runs below leave out.", "VASP prints its BRMIX warning once in a charged cell's first, rough run, since that starts from neutral atoms' density. That one is harmless."]}, "run_times": ["r²SCAN relaxation in VASP, 2 runs (72 to 256 atoms): 204 to 1,041 s each on 32 vCPUs (AMD EPYC, Intel Xeon).", "r²SCAN relaxation in VASP (72 atoms): 47 s on 16 vCPUs (AMD EPYC).", "r²SCAN force constants in VASP (72 atoms): 1,477 s on 16 vCPUs (AMD EPYC).", "the change in the force constants, and the supercell's stability, 4 runs: 2 to 3 s each on 4 vCPUs (AMD EPYC).", "r²SCAN force constants in VASP, 3 runs (256 atoms): 1,075 to 1,894 s each on 32 vCPUs (AMD EPYC, Intel Xeon).", "the T-matrix, and the Boltzmann equation in phono3py, 3 runs: 268 to 633 s each on 16 vCPUs (AMD EPYC, Intel Xeon).", "the scattering's phase shifts, for any resonances, 3 runs: 91 to 97 s each on 16 vCPUs (AMD EPYC).", "HSE06 relaxation in VASP (72 atoms): 263 s on 16 vCPUs (AMD EPYC).", "HSE06 force constants in VASP (72 atoms): 1,084 s on 16 vCPUs (Intel Xeon).", "PBEsol relaxation in VASP (72 atoms): 44 s on 16 vCPUs (AMD EPYC).", "PBEsol force constants in VASP (72 atoms): 173 s on 16 vCPUs (Intel Xeon)."]}